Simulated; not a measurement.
{"material": "amorphous Al₀.₈Pr₀.₂O₁.₅ on Si", "family": "amorphous insulators on silicon, germanium and other cubic channels", "design": {"channel": "Si", "host": "Al", "guest": "Pr", "share": 0.2, "nitrogen": 0}, "what": "one periodic stack of amorphous Al₀.₈Pr₀.₂O₁.₅ and Si(001), with two interfaces", "formula": "Al40Pr10O91Si88", "method": "A stack is periodic, with two abrupt interfaces on Si(001), and has no native oxide, interlayer, hydrogen or fixed charge. The insulator has just enough extra anions to take the electrons of the faces' cut bonds. The insulator was melted and quenched between the faces by the learned potential PET-MAD, with every mass set to 25 u, under restraints that keep the channel whole, its back bonds free of anions, the anions apart and the film unpolarised. Then r²SCAN relaxed it for up to about eight steps at one k-point, with the channel's inner planes held, and lined up the two sides by the potentials at their atoms. The insulator's edges are medians over 6 cells of the glass alone, which PET-MAD quenched and r²SCAN relaxed. They are from PBE0 with 1/ε∞ of exact exchange, in one snapshot of PET-MAD's zero-point and 300 K vibrations. The channel's edges are HSE06's at r²SCAN's lattice, with the valence edge raised as spin–orbit coupling raises r²SCAN's. The code is our DFT code, but for the channel's lattice and spin–orbit shift and the glass's ε∞, which are VASP's.", "check_against_measurements": {"summary": "This method failed its check, against internal photoemission from one group on 12 channels and photoemission from seven groups on silicon. Between channels, a change in the insulator's conduction edge over the channel's valence edge was 0.68 eV off (root mean square), where 0.5 was allowed and predicting no change gives 0.70. A change of insulator was 0.69 eV off for electrons, against 0.64, and 0.87 for holes, against 0.92. Without silica, both were about twice as far off as predicting no change. Against internal photoemission, the conduction edges of insulators other than silica lay 0.5 eV too low on silicon, on average, and 0.5 eV too high on germanium. Barriers for holes were 0.7 eV too high on average, and Al₂O₃'s and HfO₂'s on silicon 0.9 to 2.3 eV too high. Nine of the alloy channels weren't compared, SiGe among them. The channel's gap, which the barrier for electrons subtracts, is unchecked, as are the density, the permittivity and the bonds.", "properties": {}}, "known_limit": "Where our DFT code holds a lanthanide's 4f shell in the core, it uses pslibrary's PAW files with an added f projector. That projector was set by agreement with VASP, so a repeat in VASP isn't wholly independent.", "caveats": ["The potential feels no long-range field, and it sets where the ions near the interface end up, and so the interface's dipole. Melting eight pairs again in r²SCAN moved their mean barriers by up to 0.7 eV, and the standard errors leave that out.", "A stack has a gap if r²SCAN gives it over 0.3 eV at its one k-point. The others are averaged in, and the mean is unsound if they are the majority.", "The learned potential treated Pr as La. DFT has Pr with its 4f shell in the core, so the edges leave out any 4f levels.", "By our own rule, a cell is partly crystallised if its cations' strongest Bragg peak is over half a perfect crystal's. Glassy ones have 0.15 to 0.4 of it, and some lie between.", "The hybrid's gaps of these glasses can miss those of real films by about 2 eV either way. Silica's is 9.9 eV against a measured 8.9 (Afanas'ev and Stesmans, 2000)."], "why_null": "On silicon, melts by this potential put the conduction edges of Al₂O₃, AlN and ZrO₂ 0.9 to 1.7 eV below those from internal photoemission, so such melts' barriers are left null where the cations are mostly Al or mostly Zr.", "against_photoemission": "This very pair wasn't compared. In the check's Al₂O₃ on Si, the insulator's conduction edge over the channel's valence edge is 1.37 eV below the median of 4 series of measurements (whose values span 0.6 eV), and the barrier for holes is 1.87 eV above the median of 6 series of measurements (whose values span 1.0 eV). This design may miss by another amount.", "this_stack": {"electron_barrier_ev": null, "hole_barrier_ev": null, "r2scan_gap_at_one_k_point_ev": 0.824}, "mean_of_all_stacks": {"electron_barrier_ev": null, "hole_barrier_ev": null, "percent_with_a_gap": 100.0}, "partly_crystallised": false, "strongest_bragg_peak_of_the_cations": 0.148, "mean_atom_of_the_channel_faces": {"bonds_to_insulator_anions": 1.938, "bonds_to_insulator_cations": 0.062, "bonds_along_the_face": 0.0, "share_with_under_four_bonds": 0.062}, "largest_force_left_ev_angstrom": 0.077, "quench_ps": 14.1, "structure_from_learned_potential": {"lattice_angstrom": [[10.88, 0.0, 0.0], [0.0, 10.88, 0.0], [0.0, 0.0, 31.117]], "sites_fractional": [["Si", 0.9756, 0.9693, 0.4368], ["Si", 0.275, 0.2728, 0.4389], ["Si", 0.0339, 0.5454, 0.4366], ["Si", 0.2427, 0.7404, 0.4228], ["Si", 0.4479, 0.9385, 0.4446], ["Si", 0.7725, 0.2603, 0.432], ["Si", 0.4873, 0.4797, 0.4377], ["Si", 0.7605, 0.768, 0.4333], ["Si", 0.1263, 0.3793, 0.3971], ["Si", 0.3735, 0.1139, 0.4001], ["Si", 0.1142, 0.8755, 0.3883], ["Si", 0.382, 0.6137, 0.3895], ["Si", 0.6261, 0.3722, 0.3938], ["Si", 0.878, 0.1166, 0.3928], ["Si", 0.6102, 0.8727, 0.3953], ["Si", 0.8788, 0.6296, 0.3924], ["Si", 0.002, 0.253, 0.3515], ["Si", 0.2494, 0.0035, 0.3504], ["Si", 0.9958, 0.7485, 0.3462], ["Si", 0.2474, 0.4949, 0.3487], ["Si", 0.4984, 0.2408, 0.3521], ["Si", 0.742, 0.9973, 0.3506], ["Si", 0.4999, 0.7476, 0.3483], ["Si", 0.7519, 0.5002, 0.3504], ["Si", 0.125, 0.125, 0.3059], ["Si", 0.375, 0.375, 0.3059], ["Si", 0.125, 0.625, 0.3059], ["Si", 0.375, 0.875, 0.3059], ["Si", 0.625, 0.125, 0.3059], ["Si", 0.875, 0.375, 0.3059], ["Si", 0.625, 0.625, 0.3059], ["Si", 0.875, 0.875, 0.3059], ["Si", 0.0, 0.0, 0.2622], ["Si", 0.25, 0.25, 0.2622], ["Si", 0.0, 0.5, 0.2622], ["Si", 0.25, 0.75, 0.2622], ["Si", 0.5, 0.0, 0.2622], ["Si", 0.75, 0.25, 0.2622], ["Si", 0.5, 0.5, 0.2622], ["Si", 0.75, 0.75, 0.2622], ["Si", 0.125, 0.375, 0.2185], ["Si", 0.375, 0.125, 0.2185], ["Si", 0.125, 0.875, 0.2185], ["Si", 0.375, 0.625, 0.2185], ["Si", 0.625, 0.375, 0.2185], ["Si", 0.875, 0.125, 0.2185], ["Si", 0.625, 0.875, 0.2185], ["Si", 0.875, 0.625, 0.2185], ["Si", 0.0, 0.25, 0.1748], ["Si", 0.25, 0.0, 0.1748], ["Si", 0.0, 0.75, 0.1748], ["Si", 0.25, 0.5, 0.1748], ["Si", 0.5, 0.25, 0.1748], ["Si", 0.75, 0.0, 0.1748], ["Si", 0.5, 0.75, 0.1748], ["Si", 0.75, 0.5, 0.1748], ["Si", 0.125, 0.125, 0.1311], ["Si", 0.375, 0.375, 0.1311], ["Si", 0.125, 0.625, 0.1311], ["Si", 0.375, 0.875, 0.1311], ["Si", 0.625, 0.125, 0.1311], ["Si", 0.875, 0.375, 0.1311], ["Si", 0.625, 0.625, 0.1311], ["Si", 0.875, 0.875, 0.1311], ["Si", 0.999, 0.9997, 0.0857], ["Si", 0.2515, 0.2502, 0.0869], ["Si", 0.9979, 0.5061, 0.0882], ["Si", 0.2498, 0.7488, 0.0873], ["Si", 0.5007, 0.9999, 0.0879], ["Si", 0.7464, 0.2526, 0.0877], ["Si", 0.4997, 0.4993, 0.0855], ["Si", 0.7505, 0.7527, 0.0857], ["Si", 0.1282, 0.3848, 0.0464], ["Si", 0.3758, 0.1219, 0.0436], ["Si", 0.1294, 0.8749, 0.0422], ["Si", 0.3727, 0.6244, 0.0421], ["Si", 0.6247, 0.3741, 0.0408], ["Si", 0.8691, 0.128, 0.0439], ["Si", 0.6252, 0.8795, 0.0423], ["Si", 0.8803, 0.6323, 0.0413], ["Si", 0.9859, 0.2753, 0.0074], ["Si", 0.2744, 0.9783, 0.9984], ["Si", 0.0289, 0.7347, 0.9964], ["Si", 0.2326, 0.5154, 0.9969], ["Si", 0.5115, 0.2283, 0.9986], ["Si", 0.7285, 0.0247, 0.9976], ["Si", 0.4794, 0.7706, 0.0012], ["Si", 0.7722, 0.4873, 0.0005], ["Al", 0.8474, 0.4027, 0.9283], ["O", 0.8749, 0.1553, 0.5712], ["O", 0.0674, 0.3914, 0.8185], ["O", 0.7238, 0.4142, 0.7387], ["O", 0.2282, 0.2305, 0.4856], ["Pr", 0.4241, 0.6231, 0.8208], ["O", 0.0475, 0.5333, 0.5595], ["O", 0.4215, 0.8828, 0.5986], ["O", 0.4564, 0.128, 0.6383], ["O", 0.6202, 0.2521, 0.5826], ["O", 0.5142, 0.3874, 0.7903], ["Al", 0.2956, 0.2275, 0.5372], ["Al", 0.7528, 0.0105, 0.7186], ["O", 0.9608, 0.8221, 0.7775], ["O", 0.236, 0.9938, 0.6267], ["O", 0.1559, 0.2077, 0.5655], ["O", 0.7428, 0.3129, 0.6645], ["O", 0.889, 0.3821, 0.9871], ["Al", 0.6714, 0.4608, 0.7894], ["O", 0.6963, 0.5611, 0.6479], ["Al", 0.4514, 0.2602, 0.8206], ["O", 0.0171, 0.3018, 0.6991], ["O", 0.0022, 0.0522, 0.9061], ["O", 0.299, 0.398, 0.6974], ["O", 0.7482, 0.5161, 0.9503], ["O", 0.8669, 0.7555, 0.6951], ["O", 0.2416, 0.2452, 0.6461], ["Al", 0.538, 0.5345, 0.6584], ["O", 0.0389, 0.0057, 0.4821], ["O", 0.1524, 0.725, 0.6183], ["Al", 0.3859, 0.9812, 0.6466], ["Pr", 0.9741, 0.3133, 0.5362], ["O", 0.8994, 0.6228, 0.6209], ["O", 0.3933, 0.3438, 0.5499], ["Al", 0.9528, 0.6213, 0.5259], ["O", 0.7894, 0.977, 0.9528], ["O", 0.5576, 0.7389, 0.545], ["O", 0.7844, 0.266, 0.9142], ["O", 0.3016, 0.4819, 0.7726], ["O", 0.2252, 0.0255, 0.9525], ["O", 0.7934, 0.0943, 0.8354], ["Al", 0.9746, 0.851, 0.7229], ["O", 0.2139, 0.2275, 0.8973], ["O", 0.3371, 0.7372, 0.7476], ["O", 0.2646, 0.9653, 0.7853], ["Al", 0.3897, 0.9347, 0.5421], ["Al", 0.9212, 0.0408, 0.6089], ["O", 0.0505, 0.5709, 0.7501], ["Al", 0.8142, 0.7468, 0.6426], ["O", 0.6497, 0.9377, 0.6839], ["O", 0.1293, 0.6245, 0.9797], ["O", 0.9659, 0.5184, 0.4818], ["Al", 0.1828, 0.2988, 0.8467], ["O", 0.2709, 0.4328, 0.8675], ["Al", 0.1527, 0.5031, 0.7879], ["O", 0.2884, 0.2215, 0.809], ["O", 0.1314, 0.8327, 0.7096], ["Al", 0.5112, 0.7574, 0.9055], ["O", 0.6647, 0.7864, 0.6199], ["O", 0.3329, 0.8391, 0.4482], ["Al", 0.9168, 0.9193, 0.9241], ["O", 0.461, 0.2789, 0.8759], ["Al", 0.183, 0.1047, 0.785], ["O", 0.274, 0.4601, 0.9499], ["Al", 0.6863, 0.0829, 0.7938], ["Pr", 0.2608, 0.6369, 0.6893], ["O", 0.1032, 0.4948, 0.6528], ["Al", 0.7684, 0.2445, 0.6121], ["O", 0.7943, 0.6205, 0.5444], ["O", 0.8505, 0.8904, 0.6136], ["O", 0.4998, 0.8266, 0.8052], ["O", 0.9781, 0.7792, 0.5222], ["O", 0.626, 0.9988, 0.5802], ["Al", 0.5202, 0.3828, 0.5783], ["O", 0.9639, 0.4594, 0.8951], ["Al", 0.697, 0.9566, 0.6304], ["Al", 0.9165, 0.4576, 0.8402], ["O", 0.9161, 0.0083, 0.7138], ["O", 0.8248, 0.2914, 0.4775], ["O", 0.3773, 0.8742, 0.9864], ["Al", 0.3992, 0.281, 0.6634], ["Pr", 0.5519, 0.7848, 0.7345], ["O", 0.7043, 0.9361, 0.768], ["Al", 0.4197, 0.4183, 0.7391], ["O", 0.4452, 0.6532, 0.6364], ["O", 0.635, 0.6194, 0.7844], ["Pr", 0.7326, 0.7705, 0.8324], ["O", 0.8392, 0.3858, 0.591], ["Al", 0.1641, 0.1353, 0.6153], ["O", 0.5486, 0.5296, 0.4804], ["Al", 0.0588, 0.5941, 0.6107], ["Pr", 0.7486, 0.8595, 0.5374], ["Al", 0.1555, 0.3551, 0.6761], ["O", 0.3923, 0.0971, 0.5523], ["O", 0.6187, 0.1248, 0.9815], ["O", 0.7743, 0.4012, 0.8263], ["O", 0.9047, 0.615, 0.8262], ["Pr", 0.3914, 0.9506, 0.8475], ["O", 0.5548, 0.9124, 0.8914], ["Pr", 0.6423, 0.1452, 0.8978], ["Al", 0.0753, 0.9075, 0.5243], ["O", 0.1547, 0.6396, 0.8216], ["Al", 0.9425, 0.0425, 0.8509], ["O", 0.0278, 0.1123, 0.6442], ["O", 0.8914, 0.8887, 0.8691], ["O", 0.6141, 0.5072, 0.5664], ["O", 0.4403, 0.2748, 0.9566], ["Al", 0.6626, 0.2854, 0.7119], ["O", 0.5319, 0.7115, 0.9581], ["O", 0.0578, 0.2259, 0.9669], ["O", 0.5893, 0.6612, 0.8699], ["O", 0.4773, 0.3991, 0.6333], ["O", 0.7109, 0.1549, 0.7415], ["Al", 0.0149, 0.6826, 0.7934], ["O", 0.4845, 0.9472, 0.495], ["O", 0.4857, 0.5487, 0.7116], ["Al", 0.5176, 0.7491, 0.5998], ["O", 0.7052, 0.7202, 0.4785], ["O", 0.4975, 0.2876, 0.7107], ["O", 0.2339, 0.8784, 0.5412], ["Al", 0.2655, 0.8837, 0.7366], ["Al", 0.5255, 0.1239, 0.5854], ["O", 0.1452, 0.6466, 0.4479], ["O", 0.3819, 0.9186, 0.6971], ["O", 0.8544, 0.8821, 0.449], ["Al", 0.0189, 0.1356, 0.7009], ["Al", 0.1243, 0.1311, 0.9303], ["O", 0.3836, 0.3747, 0.4462], ["O", 0.3547, 0.7429, 0.8829], ["Al", 0.631, 0.6094, 0.5196], ["O", 0.5422, 0.1235, 0.8158], ["O", 0.0474, 0.9637, 0.5773], ["Al", 0.3445, 0.3348, 0.9135], ["Pr", 0.8789, 0.4815, 0.6942], ["O", 0.7808, 0.095, 0.6399], ["O", 0.1483, 0.1135, 0.7313], ["Al", 0.7648, 0.5294, 0.5945], ["Al", 0.1738, 0.8705, 0.5976], ["O", 0.989, 0.7968, 0.9507], ["Pr", 0.1599, 0.5974, 0.8972], ["O", 0.0682, 0.1169, 0.8248]]}, "structure_after_r2scan": {"lattice_angstrom": [[10.88, 0.0, 0.0], [0.0, 10.88, 0.0], [0.0, 0.0, 31.117]], "sites_fractional": [["Si", 0.9765, 0.9692, 0.4371], ["Si", 0.2763, 0.2742, 0.44], ["Si", 0.037, 0.5456, 0.4372], ["Si", 0.2442, 0.74, 0.4238], ["Si", 0.4492, 0.9384, 0.4444], ["Si", 0.7782, 0.2625, 0.4334], ["Si", 0.4891, 0.4789, 0.4383], ["Si", 0.7635, 0.7688, 0.4341], ["Si", 0.1278, 0.3791, 0.3978], ["Si", 0.3723, 0.1134, 0.4009], ["Si", 0.1149, 0.8739, 0.3889], ["Si", 0.3828, 0.6133, 0.3905], ["Si", 0.6288, 0.373, 0.3946], ["Si", 0.8799, 0.1174, 0.3933], ["Si", 0.6111, 0.8703, 0.3958], ["Si", 0.8813, 0.6301, 0.3933], ["Si", 0.0031, 0.2537, 0.3514], ["Si", 0.2491, 0.003, 0.3505], ["Si", 0.9964, 0.7487, 0.3463], ["Si", 0.2484, 0.4956, 0.349], ["Si", 0.4993, 0.2407, 0.3525], ["Si", 0.7423, 0.9972, 0.3509], ["Si", 0.4994, 0.7467, 0.3484], ["Si", 0.7535, 0.5009, 0.3506], ["Si", 0.125, 0.125, 0.3059], ["Si", 0.375, 0.375, 0.3059], ["Si", 0.125, 0.625, 0.3059], ["Si", 0.375, 0.875, 0.3059], ["Si", 0.625, 0.125, 0.3059], ["Si", 0.875, 0.375, 0.3059], ["Si", 0.625, 0.625, 0.3059], ["Si", 0.875, 0.875, 0.3059], ["Si", 0.0, 0.0, 0.2622], ["Si", 0.25, 0.25, 0.2622], ["Si", 0.0, 0.5, 0.2622], ["Si", 0.25, 0.75, 0.2622], ["Si", 0.5, 0.0, 0.2622], ["Si", 0.75, 0.25, 0.2622], ["Si", 0.5, 0.5, 0.2622], ["Si", 0.75, 0.75, 0.2622], ["Si", 0.125, 0.375, 0.2185], ["Si", 0.375, 0.125, 0.2185], ["Si", 0.125, 0.875, 0.2185], ["Si", 0.375, 0.625, 0.2185], ["Si", 0.625, 0.375, 0.2185], ["Si", 0.875, 0.125, 0.2185], ["Si", 0.625, 0.875, 0.2185], ["Si", 0.875, 0.625, 0.2185], ["Si", 0.0, 0.25, 0.1748], ["Si", 0.25, 0.0, 0.1748], ["Si", 0.0, 0.75, 0.1748], ["Si", 0.25, 0.5, 0.1748], ["Si", 0.5, 0.25, 0.1748], ["Si", 0.75, 0.0, 0.1748], ["Si", 0.5, 0.75, 0.1748], ["Si", 0.75, 0.5, 0.1748], ["Si", 0.125, 0.125, 0.1311], ["Si", 0.375, 0.375, 0.1311], ["Si", 0.125, 0.625, 0.1311], ["Si", 0.375, 0.875, 0.1311], ["Si", 0.625, 0.125, 0.1311], ["Si", 0.875, 0.375, 0.1311], ["Si", 0.625, 0.625, 0.1311], ["Si", 0.875, 0.875, 0.1311], ["Si", 0.9983, 0.9999, 0.0862], ["Si", 0.2519, 0.2502, 0.0875], ["Si", 0.9986, 0.5057, 0.0883], ["Si", 0.2498, 0.7489, 0.0875], ["Si", 0.501, 0.9999, 0.088], ["Si", 0.747, 0.2521, 0.0879], ["Si", 0.5001, 0.4988, 0.086], ["Si", 0.7506, 0.7532, 0.086], ["Si", 0.1292, 0.3836, 0.0468], ["Si", 0.3758, 0.1231, 0.0442], ["Si", 0.1285, 0.8761, 0.043], ["Si", 0.3738, 0.6244, 0.0427], ["Si", 0.6252, 0.3742, 0.0413], ["Si", 0.8697, 0.1277, 0.0439], ["Si", 0.6259, 0.8797, 0.0424], ["Si", 0.8804, 0.6331, 0.0419], ["Si", 0.9864, 0.2751, 0.0077], ["Si", 0.2728, 0.9808, 0.9998], ["Si", 0.0297, 0.7347, 0.9976], ["Si", 0.2327, 0.5164, 0.9982], ["Si", 0.5132, 0.2283, 0.9996], ["Si", 0.7283, 0.0257, 0.998], ["Si", 0.4782, 0.7727, 0.0019], ["Si", 0.7738, 0.4866, 0.0016], ["Al", 0.8492, 0.4049, 0.9287], ["O", 0.8812, 0.1597, 0.5733], ["O", 0.0751, 0.3941, 0.821], ["O", 0.7306, 0.4151, 0.7395], ["O", 0.2281, 0.2345, 0.4871], ["Pr", 0.4277, 0.6279, 0.821], ["O", 0.0516, 0.5332, 0.5604], ["O", 0.4272, 0.8839, 0.5983], ["O", 0.4623, 0.1272, 0.639], ["O", 0.6253, 0.2523, 0.5836], ["O", 0.5204, 0.3884, 0.7916], ["Al", 0.2992, 0.2293, 0.5381], ["Al", 0.7578, 0.0102, 0.7179], ["O", 0.9642, 0.8221, 0.7781], ["O", 0.2414, 0.9955, 0.6271], ["O", 0.1607, 0.2128, 0.5676], ["O", 0.7489, 0.314, 0.6652], ["O", 0.8908, 0.3843, 0.9888], ["Al", 0.6769, 0.4623, 0.7899], ["O", 0.7032, 0.5637, 0.6485], ["Al", 0.4563, 0.2609, 0.8216], ["O", 0.0197, 0.3059, 0.6976], ["O", 0.0049, 0.0494, 0.9061], ["O", 0.3044, 0.4074, 0.6978], ["O", 0.7487, 0.5163, 0.9517], ["O", 0.8711, 0.7553, 0.6959], ["O", 0.2486, 0.2468, 0.6483], ["Al", 0.5452, 0.5356, 0.6586], ["O", 0.0425, 0.0049, 0.4822], ["O", 0.1608, 0.7269, 0.6188], ["Al", 0.3914, 0.9796, 0.6465], ["Pr", 0.981, 0.3166, 0.5371], ["O", 0.9061, 0.6239, 0.6218], ["O", 0.398, 0.344, 0.5512], ["Al", 0.958, 0.6214, 0.5262], ["O", 0.7902, 0.9774, 0.9535], ["O", 0.563, 0.7378, 0.5448], ["O", 0.7896, 0.2662, 0.9163], ["O", 0.3079, 0.4782, 0.7752], ["O", 0.2238, 0.0305, 0.9543], ["O", 0.7916, 0.0895, 0.8368], ["Al", 0.9798, 0.8508, 0.7233], ["O", 0.215, 0.2346, 0.8984], ["O", 0.3427, 0.7333, 0.7497], ["O", 0.27, 0.9682, 0.7835], ["Al", 0.3938, 0.9367, 0.5418], ["Al", 0.9267, 0.0418, 0.6096], ["O", 0.0518, 0.5683, 0.751], ["Al", 0.819, 0.7467, 0.6433], ["O", 0.6546, 0.9334, 0.684], ["O", 0.1306, 0.6255, 0.9808], ["O", 0.9704, 0.5166, 0.4828], ["Al", 0.1955, 0.3094, 0.848], ["O", 0.2849, 0.4391, 0.8692], ["Al", 0.1576, 0.5043, 0.788], ["O", 0.2919, 0.2207, 0.8112], ["O", 0.1371, 0.8293, 0.7104], ["Al", 0.5131, 0.7655, 0.9057], ["O", 0.6714, 0.786, 0.6186], ["O", 0.3339, 0.8386, 0.4496], ["Al", 0.9176, 0.9186, 0.9247], ["O", 0.4652, 0.2744, 0.8774], ["Al", 0.1839, 0.1053, 0.7853], ["O", 0.2752, 0.4635, 0.951], ["Al", 0.6889, 0.0811, 0.7937], ["Pr", 0.2718, 0.6401, 0.6866], ["O", 0.1104, 0.5004, 0.654], ["Al", 0.7749, 0.2451, 0.6127], ["O", 0.7998, 0.6217, 0.5453], ["O", 0.8568, 0.8909, 0.6148], ["O", 0.5075, 0.8307, 0.8048], ["O", 0.9815, 0.7796, 0.5233], ["O", 0.6331, 0.9995, 0.5802], ["Al", 0.5262, 0.383, 0.5787], ["O", 0.9672, 0.4672, 0.8965], ["Al", 0.7026, 0.9565, 0.6304], ["Al", 0.9208, 0.4612, 0.8414], ["O", 0.9219, 0.009, 0.7146], ["O", 0.8325, 0.29, 0.479], ["O", 0.3747, 0.8756, 0.9883], ["Al", 0.4065, 0.2822, 0.6639], ["Pr", 0.5564, 0.7829, 0.7343], ["O", 0.7098, 0.9346, 0.7679], ["Al", 0.4248, 0.4225, 0.7397], ["O", 0.4524, 0.6549, 0.6367], ["O", 0.6363, 0.6198, 0.7844], ["Pr", 0.7376, 0.7716, 0.8305], ["O", 0.846, 0.3878, 0.5923], ["Al", 0.1704, 0.1382, 0.617], ["O", 0.5501, 0.5283, 0.4813], ["Al", 0.0652, 0.5969, 0.6111], ["Pr", 0.7539, 0.853, 0.5388], ["Al", 0.1615, 0.3595, 0.6771], ["O", 0.3962, 0.0984, 0.553], ["O", 0.6183, 0.1248, 0.9814], ["O", 0.7784, 0.4044, 0.8277], ["O", 0.9054, 0.6174, 0.8262], ["Pr", 0.3951, 0.9529, 0.8457], ["O", 0.5529, 0.9231, 0.8944], ["Pr", 0.6446, 0.1431, 0.8973], ["Al", 0.0793, 0.9078, 0.5245], ["O", 0.1565, 0.639, 0.8226], ["Al", 0.9427, 0.0365, 0.8509], ["O", 0.0339, 0.1115, 0.6451], ["O", 0.8901, 0.8852, 0.8703], ["O", 0.6202, 0.5074, 0.5671], ["O", 0.4409, 0.2789, 0.9585], ["Al", 0.6689, 0.2869, 0.7126], ["O", 0.5294, 0.7162, 0.9583], ["O", 0.056, 0.2275, 0.9665], ["O", 0.5931, 0.6709, 0.8706], ["O", 0.4843, 0.4003, 0.634], ["O", 0.7131, 0.1537, 0.7416], ["Al", 0.0177, 0.6821, 0.7935], ["O", 0.4881, 0.9492, 0.4949], ["O", 0.4922, 0.5529, 0.7118], ["Al", 0.523, 0.7499, 0.5993], ["O", 0.7105, 0.7169, 0.4791], ["O", 0.5024, 0.291, 0.7116], ["O", 0.2381, 0.8803, 0.5416], ["Al", 0.272, 0.8779, 0.7371], ["Al", 0.5312, 0.1235, 0.5856], ["O", 0.1477, 0.6466, 0.4498], ["O", 0.3861, 0.9072, 0.6958], ["O", 0.8541, 0.8845, 0.4511], ["Al", 0.022, 0.1391, 0.7013], ["Al", 0.1244, 0.1339, 0.9298], ["O", 0.385, 0.3752, 0.4484], ["O", 0.3559, 0.748, 0.8822], ["Al", 0.6352, 0.6083, 0.5194], ["O", 0.5457, 0.1234, 0.8166], ["O", 0.0512, 0.9642, 0.5775], ["Al", 0.3501, 0.3378, 0.9149], ["Pr", 0.8847, 0.4813, 0.6928], ["O", 0.7852, 0.0945, 0.6414], ["O", 0.1515, 0.1257, 0.732], ["Al", 0.7706, 0.5305, 0.5948], ["Al", 0.1785, 0.8732, 0.5976], ["O", 0.99, 0.7973, 0.9521], ["Pr", 0.1666, 0.5999, 0.8984], ["O", 0.0668, 0.1018, 0.8233]]}, "definitions": "The barrier for holes is the channel's valence edge less the insulator's, and that for electrons is the insulator's conduction edge less the channel's. By our own rule, the glass's valence edge passes over one filled level for every 20 anions, which in oxides usually puts it 0.2 to 0.7 eV under the highest, and with nitrogen can put it further. Its conduction edge passes over up to as many empty levels that are spread over fewer than ten atoms.", "run_times": ["r²SCAN and HSE06 on the channel's crystal in our DFT code (8 atoms): 26 s on 16 vCPUs (Intel Xeon).", "melt, quench and vibrations of the glass with PET-MAD, 6 runs (115 atoms): 1,001 to 2,831 s each on 4 vCPUs (AMD EPYC, Intel Xeon).", "r²SCAN relaxation of the glass in our DFT code, 6 runs (115 atoms): 110 to 371 s each on 16 vCPUs (AMD EPYC, Intel Xeon).", "levels of the glass in our DFT code, once with HSE06 and twice with dielectric-dependent PBE0, 6 runs (115 atoms): 184 to 453 s each on 16 vCPUs (AMD EPYC, Intel Xeon).", "melt and quench of the insulator on the channel with PET-MAD, 10 runs (229 atoms): 848 to 2,642 s each on 16 vCPUs (AMD EPYC).", "r²SCAN relaxation of the stack in our DFT code, 10 runs (229 atoms): 116 to 246 s each on 16 vCPUs (AMD EPYC, Intel Xeon)."]}